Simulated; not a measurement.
{"series": "CH3CHCH2N(CH3)CH3* → CH3N(CH3)CH2CHCH2* + H*, on the clean faces of conductors", "what_changes": "the face", "about": "These values are gathered from the members' own records, and the series may have further members that aren't given here. A pair of members is compared in the methods that have both. The methods disagree on it if two put it in opposite orders, each by more than any stated margin, and it's otherwise too close to tell if one is within that margin. Signs are counted likewise. A percentage is null where the mean size is within the margin. Agreement between methods doesn't show that they're right.", "quantities": [{"quantity": "the reaction's energy, in eV", "methods_and_checks": ["Plane-wave PAW DFT. rev-vdW-DF2 made the structures and vibrations, from starts that learned potentials proposed, and r²SCAN+rVV10, optB88-vdW and RPBE are single points on those structures. optB88-vdW is close kin to rev-vdW-DF2, so their agreement shows little, and RPBE has no dispersion, so it binds large fragments too weakly. A star marks what is adsorbed. Each fragment is alone in its cell on a clean face, where a film that grows is crowded and rough. Energies are electronic, with no zero-point energy unless they say so. Against 9 binding energies of H, O and small molecules on Ru, Rh and Ir, derived from measurements, the mean absolute error was 0.33 eV (29% of the mean size) in rev-vdW-DF2, 0.49 (43%) in r²SCAN+rVV10, 0.33 (29%) in optB88-vdW and 0.29 (25%) in RPBE. In rev-vdW-DF2, all of them were too strong. RPBE's error is mostly that of NH₃ and two alkanes, which it binds too weakly or not at all. In rev-vdW-DF2, 7 differences between them of over 0.2 eV (0.61 on average) were 25% off, and 100% had the right sign. So rev-vdW-DF2 missed our pass mark (0.2 eV and 25%, with differences under 50% off and 85% right in sign). Trends between faces are barely tested. No measured case had a halogen, a precursor or a large ligand, or was on Mo or a compound."], "members": [{"member": "NiSi(010)", "rev-vdW-DF2": -0.36, "r²SCAN+rVV10": -0.54, "optB88-vdW": -0.33, "RPBE": -0.19}, {"member": "NiSi(111)", "rev-vdW-DF2": -0.13, "r²SCAN+rVV10": -0.27, "optB88-vdW": -0.11, "RPBE": 0.04}, {"member": "Ni₂Al₃(10-11)", "rev-vdW-DF2": -0.17, "r²SCAN+rVV10": -0.18, "optB88-vdW": -0.22, "RPBE": -0.07}, {"member": "θ-CuAl₂(001)", "rev-vdW-DF2": 0.43, "r²SCAN+rVV10": 0.53, "optB88-vdW": 0.36, "RPBE": 0.5}, {"member": "θ-CuAl₂(101)", "rev-vdW-DF2": 0.26, "r²SCAN+rVV10": -0.04, "optB88-vdW": 0.33, "RPBE": 0.34}], "agreement": {"margin": 0.05, "all methods but RPBE": {"on_each_member's_sign": {"agree": 4, "disagree": 0, "too_close_to_tell": 1}, "on_each_pair's_order": {"agree": 8, "disagree": 1, "too_close_to_tell": 1}}, "all methods": {"on_each_member's_sign": {"agree": 3, "disagree": 0, "too_close_to_tell": 2}, "on_each_pair's_order": {"agree": 8, "disagree": 1, "too_close_to_tell": 1}}, "r²SCAN+rVV10 against rev-vdW-DF2": {"on_each_member's_sign": {"agree": 4, "disagree": 0, "too_close_to_tell": 1}, "on_each_pair's_order": {"agree": 9, "disagree": 0, "too_close_to_tell": 1}, "mean_difference": -0.106, "mean_absolute_difference_as_percent_of_the_mean_size": 54.1, "mean_absolute_difference_in_changes_between_members_as_percent_of_their_mean_size": 48.3}, "optB88-vdW against rev-vdW-DF2": {"on_each_member's_sign": {"agree": 5, "disagree": 0}, "on_each_pair's_order": {"agree": 8, "disagree": 0, "too_close_to_tell": 2}, "mean_difference": 0.0, "mean_absolute_difference_as_percent_of_the_mean_size": 17.8, "mean_absolute_difference_in_changes_between_members_as_percent_of_their_mean_size": 17.9}, "RPBE against rev-vdW-DF2": {"on_each_member's_sign": {"agree": 4, "disagree": 0, "too_close_to_tell": 1}, "on_each_pair's_order": {"agree": 9, "disagree": 0, "too_close_to_tell": 1}, "mean_difference": 0.118, "mean_absolute_difference_as_percent_of_the_mean_size": 43.7, "mean_absolute_difference_in_changes_between_members_as_percent_of_their_mean_size": 14.4}}}, {"quantity": "the barrier, as the rise from the reactants to the highest of them, the top and the products, in eV", "methods_and_checks": ["Plane-wave PAW DFT. rev-vdW-DF2 made the structures and vibrations, from starts that learned potentials proposed, and r²SCAN+rVV10, optB88-vdW and RPBE are single points on those structures. optB88-vdW is close kin to rev-vdW-DF2, so their agreement shows little, and RPBE has no dispersion, so it binds large fragments too weakly. A star marks what is adsorbed. Each fragment is alone in its cell on a clean face, where a film that grows is crowded and rough. Energies are electronic, with no zero-point energy unless they say so. Against 15 barriers of small molecules on Ru, Rh, Ir and NiAl, derived from measurements (three are those of functionals that match molecular beams, one of them RPBE), the mean absolute error was 0.41 eV (46% of the mean size) in rev-vdW-DF2, 0.50 (55%) in r²SCAN+rVV10, 0.35 (39%) in optB88-vdW and 0.16 (18%) in RPBE. On average rev-vdW-DF2 put the 7 from the gas 0.56 eV (77%) too low, the 5 splittings on the surface 0.29 eV (31%) too low and the 3 recombinations 0.28 eV (22%) too high. In rev-vdW-DF2, 29 differences between them of over 0.2 eV (0.87 on average) were 58% off, and 86% had the right sign. So rev-vdW-DF2 missed our pass mark (0.2 eV and 25%, with differences under 50% off and 85% right in sign). RPBE met it. Trends between faces are barely tested. No measured case had a halogen, a precursor or a large ligand, or was on Mo or a silicide."], "members": [{"member": "NiSi(010)", "rev-vdW-DF2": 1.51, "r²SCAN+rVV10": 1.62, "optB88-vdW": 1.59, "RPBE": 1.61}, {"member": "NiSi(111)", "rev-vdW-DF2": 1.69, "r²SCAN+rVV10": 1.73, "optB88-vdW": 1.72, "RPBE": 1.8}, {"member": "Ni₂Al₃(10-11)", "rev-vdW-DF2": 1.52, "r²SCAN+rVV10": 1.62, "optB88-vdW": 1.51, "RPBE": 1.62}, {"member": "θ-CuAl₂(001)", "rev-vdW-DF2": 1.5, "r²SCAN+rVV10": 1.62, "optB88-vdW": 1.5, "RPBE": 1.57}, {"member": "θ-CuAl₂(101)", "rev-vdW-DF2": 1.48, "r²SCAN+rVV10": 1.52, "optB88-vdW": 1.53, "RPBE": 1.43}], "agreement": {"margin": 0.05, "all methods but RPBE": {"on_each_member's_sign": {"agree": 5, "disagree": 0}, "on_each_pair's_order": {"agree": 4, "disagree": 0, "too_close_to_tell": 6}}, "all methods": {"on_each_member's_sign": {"agree": 5, "disagree": 0}, "on_each_pair's_order": {"agree": 4, "disagree": 0, "too_close_to_tell": 6}}, "r²SCAN+rVV10 against rev-vdW-DF2": {"on_each_member's_sign": {"agree": 5, "disagree": 0}, "on_each_pair's_order": {"agree": 4, "disagree": 0, "too_close_to_tell": 6}, "mean_difference": 0.082, "mean_absolute_difference_as_percent_of_the_mean_size": 5.3, "mean_absolute_difference_in_changes_between_members_as_percent_of_their_mean_size": 52.3}, "optB88-vdW against rev-vdW-DF2": {"on_each_member's_sign": {"agree": 5, "disagree": 0}, "on_each_pair's_order": {"agree": 4, "disagree": 0, "too_close_to_tell": 6}, "mean_difference": 0.03, "mean_absolute_difference_as_percent_of_the_mean_size": 2.2, "mean_absolute_difference_in_changes_between_members_as_percent_of_their_mean_size": 52.3}, "RPBE against rev-vdW-DF2": {"on_each_member's_sign": {"agree": 5, "disagree": 0}, "on_each_pair's_order": {"agree": 4, "disagree": 0, "too_close_to_tell": 6}, "mean_difference": 0.066, "mean_absolute_difference_as_percent_of_the_mean_size": 5.6, "mean_absolute_difference_in_changes_between_members_as_percent_of_their_mean_size": 79.5}}}]}